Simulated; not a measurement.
{"film": "amorphous In–Ga–Zn oxide (In:Ga:Zn = 3:2:1)", "defect": "an added O₂ molecule", "method": "Plane-wave PAW DFT in our DFT code, at the one k-point (¼, ¼, ¼) and at the film's own fixed lattice. r²SCAN found the structures, with the middle of a smooth cutoff at 330 eV in the searches and then at 540 eV. HSE06, DD-PBE0 and HISS are single points at those structures, at 510 eV. DD-PBE0 has 1/ε∞ = 0.267 of exact exchange, by the film's calculated ε∞, and HISS is a double range-separated hybrid. An even number of electrons was relaxed without spin, and then tested for a lower magnetic state in r²SCAN, but not in the hybrids. \"HSE06, relaxed\" is no single point, but has each structure converged again in HSE06. At each charge DFT relaxed starting structures about the site. Where a first round of those gave a form of the wanted sort, with an even number of electrons, a learned potential proposed more. The lowest form of that sort was taken, which needn't be the lowest in the cell. Where hops were searched, it then settled, step by step, into any lower minimum that it reaches with its charge kept, either over less than 0.2 eV or, if that minimum is no hop away, by a way no higher than its lowest hop. The film wasn't annealed about it. The two added O stay bonded: as a molecule at 0, a superoxide at −1 and a peroxide at −2. Unlike other even forms, the molecule was relaxed with spin, as a triplet, and has to keep at least 1.4 of its spin of 2 on its own atoms. Two separate added O may lie lower, and so may the charge −4, as two oxide ions. The first starts lay within about 3.5 Å of the chosen O, and were followed wherever they relaxed to. No dispersion correction was added, which would lower a molecule's energy in the film. Its turning and rattling are treated as harmonic vibrations, which is crude in a wide void. A formation energy has the Fermi level at the same method's conduction edge, counts O from ½O₂ at rest, and has Kumagai and Oba's correction for a charge's images. A level (q/q′) is the Fermi level at which those charges' lowest forms tie. Unless they say otherwise, levels are counted from the same method's conduction edge in the perfect cell, with its atoms at rest, so a positive one is in the band. The valence edge is that cell's highest filled level, and a level under it means that the holes would rather be in the band. Two charges' forms may lie at different places, and what is calculated from both then includes the energy of that move. A site that has no such form, as one that traps nothing, has no value. Two sites that lead to one form count once. Each quantity is over the sites that have it in all the methods shown, if there are at least four, and a method that lacks over a fifth of its sites isn't shown. Any groups are by the metals about the defect's anion, or for a level or a filling about the O that was taken out.", "film's_making": "The film is modelled by 8 cubic, periodic and stoichiometric cells of 174 atoms, with no surface and no hydrogen of their own. A learned potential cooled each from a melt, at 10 K/ps from 1,900 to 700 K, at no pressure. r²SCAN relaxed the cells to zero pressure, though a cube keeps a shear stress of about 1 GPa, and aged them: it put a vacancy (neutral, and +2) or a proton at each O, or a hydride beside each metal atom, relaxed, undid that and relaxed again, and kept any form that was over 0.04 eV lower with no O–O or metal–metal bond. A wider search can still find lower ones. A sputtered or ALD film isn't made so, and its structure may differ.", "known_errors": {"levels": "At 30 sites of ten such defects in three compositions, r²SCAN's search was repeated with up to twice the starts and other random shakes. Of their 55 forms, 51 kept their energy within 0.05 eV. The other four differed by 0.3 to 0.5 eV (20 to 35% of r²SCAN's mean gap), two each way, so a search can miss a lower form. In cells four times as large, relaxed again in r²SCAN at the lower cutoff and with no new search, 55 formation energies moved by 0.13 eV, and 39 levels by 0.12 (root mean squares; both about 9% of that gap). Those of charged added O, of two holes and of two trapped electrons moved by up to 0.5. At the same structures, 16 r²SCAN levels differed in VASP by 0.04 eV, and 47 formation energies by 0.08 (root mean squares; 3 and 6% of that gap). From each method's conduction edge, 27 two-electron levels of added O, and of N, F or Cl in an O's place, lay on average 0.60 eV higher in r²SCAN than in the RPA with G₀W₀'s edge, and 0.42 higher in HSE06 (20 and 14% of G₀W₀'s gap). DD-PBE0's and HISS's differed from the RPA's by 2 and 4% of it (root mean squares)."}, "lab_check": {"levels": "No energy or level of this defect in an amorphous film was compared with a measurement, so those and their trends with composition are unchecked. We found no sound measured energy of a peroxide of In, Ga or Zn. In crystals, the enthalpies of making Li₂O₂, SrO₂ and BaO₂ from their metals' oxides and O₂ were compared with measured ones, at 298 K and with r²SCAN's harmonic modes. HSE06's were too high by 0.29 eV for each added O (a root mean square; 49% of their size), which misses our bar of 0.2 eV, DD-PBE0's by 49%, HISS's by 41% and r²SCAN's by 27%. HSE06's changes between metals were off by 17% of the measured changes, within our bar of 50%. HSE06's gap of amorphous InGaZnO₄ is 21% under measured ones, and DD-PBE0's and HISS's are 8 to 9% over."}, "density_g/cm³": 6.15, "sites": "8 in 8 cells, each an O that was chosen beside its cell's widest void", "of_which_had_their_hops_searched,_and_so_could_settle_lower": 8, "mean_gap_eV": {"r²SCAN": 1.33, "HSE06": 2.41, "DD-PBE0": 3.27, "HISS": 3.34, "HSE06, relaxed": 2.49}, "sites_with_a_form_from_r²SCAN's_search,_by_charge": {"0": 8, "−1": 8, "−2": 8}, "sites_with_both_even_charges,_by_the_stablest_at_the_conduction_edge": {"r²SCAN": {"−2": 5, "−1": 2, "0": 1}, "HSE06": {"−2": 7, "−1": 1}, "DD-PBE0": {"−2": 8}, "HISS": {"−2": 8}, "HSE06, relaxed": {"−2": 7}}, "the level (0/−2) from the conduction edge, in eV": {"sites": 7, "mean": {"r²SCAN": -0.27, "HSE06": -0.45, "DD-PBE0": -0.83, "HISS": -0.91, "HSE06, relaxed": -0.5}, "standard_deviation": {"r²SCAN": 0.18, "HSE06": 0.24, "DD-PBE0": 0.25, "HISS": 0.31, "HSE06, relaxed": 0.24}, "least": {"r²SCAN": -0.5, "HSE06": -0.79, "DD-PBE0": -1.17, "HISS": -1.38, "HSE06, relaxed": -0.82}, "most": {"r²SCAN": 0.02, "HSE06": -0.03, "DD-PBE0": -0.4, "HISS": -0.41, "HSE06, relaxed": -0.07}}, "the level (0/−1) from the conduction edge, in eV": {"sites": 7, "mean": {"r²SCAN": -0.37, "HSE06": -0.59, "DD-PBE0": -0.96, "HISS": -1.08, "HSE06, relaxed": -0.64}, "standard_deviation": {"r²SCAN": 0.32, "HSE06": 0.4, "DD-PBE0": 0.4, "HISS": 0.46, "HSE06, relaxed": 0.4}, "least": {"r²SCAN": -0.66, "HSE06": -1.01, "DD-PBE0": -1.39, "HISS": -1.61, "HSE06, relaxed": -1.06}, "most": {"r²SCAN": 0.3, "HSE06": 0.22, "DD-PBE0": -0.15, "HISS": -0.22, "HSE06, relaxed": 0.19}}, "the level (−1/−2) from the conduction edge, in eV": {"sites": 8, "mean": {"r²SCAN": -0.18, "HSE06": -0.34, "DD-PBE0": -0.7, "HISS": -0.77, "HSE06, relaxed": -0.38}, "standard_deviation": {"r²SCAN": 0.2, "HSE06": 0.22, "DD-PBE0": 0.23, "HISS": 0.28, "HSE06, relaxed": 0.21}, "least": {"r²SCAN": -0.43, "HSE06": -0.66, "DD-PBE0": -1.03, "HISS": -1.19, "HSE06, relaxed": -0.68}, "most": {"r²SCAN": 0.18, "HSE06": 0.06, "DD-PBE0": -0.29, "HISS": -0.28, "HSE06, relaxed": -0.03}}, "the correlation energy U, which is the second electron's level less the first's, in eV": {"sites": 7, "mean": {"r²SCAN": 0.2, "HSE06": 0.27, "DD-PBE0": 0.27, "HISS": 0.33, "HSE06, relaxed": 0.27}, "standard_deviation": {"r²SCAN": 0.41, "HSE06": 0.44, "DD-PBE0": 0.45, "HISS": 0.46, "HSE06, relaxed": 0.44}, "least": {"r²SCAN": -0.55, "HSE06": -0.52, "DD-PBE0": -0.51, "HISS": -0.37, "HSE06, relaxed": -0.51}, "most": {"r²SCAN": 0.67, "HSE06": 0.87, "DD-PBE0": 0.89, "HISS": 1.03, "HSE06, relaxed": 0.85}}, "the formation energy at charge 0, in eV": {"sites": 7, "mean": {"r²SCAN": 0.76, "HSE06": 1.21, "DD-PBE0": 1.19, "HISS": 1.12, "HSE06, relaxed": 1.2}, "standard_deviation": {"r²SCAN": 0.33, "HSE06": 0.39, "DD-PBE0": 0.39, "HISS": 0.41, "HSE06, relaxed": 0.39}, "least": {"r²SCAN": 0.12, "HSE06": 0.46, "DD-PBE0": 0.44, "HISS": 0.37, "HSE06, relaxed": 0.45}, "most": {"r²SCAN": 1.06, "HSE06": 1.64, "DD-PBE0": 1.64, "HISS": 1.67, "HSE06, relaxed": 1.62}}, "the formation energy at charge −1, in eV": {"sites": 8, "mean": {"r²SCAN": 0.38, "HSE06": 0.62, "DD-PBE0": 0.23, "HISS": 0.05, "HSE06, relaxed": 0.56}, "standard_deviation": {"r²SCAN": 0.22, "HSE06": 0.27, "DD-PBE0": 0.28, "HISS": 0.34, "HSE06, relaxed": 0.27}, "least": {"r²SCAN": -0.13, "HSE06": 0.0, "DD-PBE0": -0.4, "HISS": -0.69, "HSE06, relaxed": -0.06}, "most": {"r²SCAN": 0.57, "HSE06": 0.9, "DD-PBE0": 0.52, "HISS": 0.5, "HSE06, relaxed": 0.83}}, "the formation energy at charge −2, in eV": {"sites": 8, "mean": {"r²SCAN": 0.2, "HSE06": 0.29, "DD-PBE0": -0.47, "HISS": -0.72, "HSE06, relaxed": 0.18}, "standard_deviation": {"r²SCAN": 0.24, "HSE06": 0.29, "DD-PBE0": 0.3, "HISS": 0.41, "HSE06, relaxed": 0.29}, "least": {"r²SCAN": -0.11, "HSE06": -0.14, "DD-PBE0": -0.91, "HISS": -1.27, "HSE06, relaxed": -0.27}, "most": {"r²SCAN": 0.7, "HSE06": 0.85, "DD-PBE0": 0.1, "HISS": -0.03, "HSE06, relaxed": 0.69}}}